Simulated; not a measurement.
{"formula": "CsMoP2O7", "space_group": "P2_1/c", "property": "magnetic ground state among collinear orders", "method": {"name": "r²SCAN+U (U = 2.7 eV on Mo)", "program": "dft", "known_error": "On oxides and halides with a U in our tests, it told rightly whether a magnet has a net moment or is an antiferromagnet in 158 of 184, missed measured ordered moments by 0.3 μB on average, and gave an order to 10 of 11 that really have none. Its competing phases and elements may have used any of our builds. Put on one zero, their energies agreed within 0.13 meV per atom in nine of ten, but about one magnetic run in fifty ended in another state."}, "notes": ["The moments are spins alone, and a site's is that within a sphere whose radius is about 0.4 of its atom's shortest bond. That holds only a third to three quarters of a 4d or 5d ion's spin.", "The gap in r²SCAN+U may be too narrow, but a U on Mo or W can also open a gap in a crystal that is really a metal."], "caution": "Some of these results are doubtful; see the notes after them.", "values": {"magnetic_order": "antiferromagnetic", "kind_of_order_is_decided_in_this_method": true, "net_moment_μB_per_formula_unit": 0.0, "site_moments_μB": {"Mo": [1.76, -1.76]}, "list_of_orders": [{"order": "spins opposed in all of the Mo–Mo pairs at 5.29 Å, all at 5.40 Å and none at 5.43 Å", "energy_meV_per_magnetic_atom": -2.5}, {"order": "the ground state's order (spins opposed in all of the Mo–Mo pairs at 5.29 Å, all at 5.40 Å and all at 5.43 Å)", "energy_meV_per_magnetic_atom": -2.0}, {"order": "spins opposed in all of the Mo–Mo pairs at 5.29 Å, none at 5.40 Å and none at 5.43 Å", "energy_meV_per_magnetic_atom": -1.9}, {"order": "spins opposed in none of the Mo–Mo pairs at 5.29 Å, none at 5.40 Å and all at 5.43 Å", "energy_meV_per_magnetic_atom": -1.6}, {"order": "parallel spins", "energy_meV_per_magnetic_atom": 0}]}, "structure": {"cell": {"a": 7.749, "b": 10.435, "c": 8.549, "beta": 104.76}, "sites": [["Cs", "4e", 0.1955, 0.1923, 0.0483], ["Mo", "4e", 0.2378, 0.6008, 0.2581], ["P", "4e", 0.1293, 0.5977, 0.8284], ["P", "4e", 0.4284, 0.6306, 0.6864], ["O", "4e", 0.0035, 0.0036, 0.7723], ["O", "4e", 0.0853, 0.7324, 0.7598], ["O", "4e", 0.144, 0.5895, 0.0062], ["O", "4e", 0.3217, 0.5594, 0.8022], ["O", "4e", 0.3229, 0.6028, 0.5155], ["O", "4e", 0.3858, 0.0734, 0.767], ["O", "4e", 0.4414, 0.7276, 0.2311]], "relaxed_in": "r²SCAN+U (U = 2.7 eV on Mo)", "starting_structure": "a calculated one from the Materials Project"}, "ground_state": {"method": "r²SCAN+U", "program": "dft", "energy_above_hull_meV_per_atom": 0}, "notes_on_the_results": {"notes": ["By their coarse meshes of k-points, the list's energies can be several meV off.", "One compound that might be among its lowest competing phases, Cs₃Mo₅O₄(P₂O₇)₃ (from the Materials Project, space group P31c, with 78 atoms in its primitive cell), went uncalculated, so the energy above the hull may be too low.", "Spins are opposed in all of the Mo–Mo pairs at 5.29 Å and in all at 5.40 Å. The spins form alternating (001) layers, 4.1 Å apart.", "No state is clearly lower than this one, of those found from 14 collinear starts. The list's distances and energies, per Mo, are from rougher runs with fewer k-points, on the structure relaxed from parallel spins. With the full k-points, and relaxed only where that promised a gain, this state lies 2.0 meV per Mo below parallel spins. Relaxing this order promised next to no gain, so its structure is the one to which the parallel start relaxed. The list leaves out further states, from −1.4 up."]}}